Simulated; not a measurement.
{"formula": "Sr3Pd2Al9", "space_group": "Immm", "property": "optical response and colour of a metal", "method": {"name": "r²SCAN", "program": "dft", "known_error": "In our tests on 21 metals, its reflectance near 633 nm missed the measured one by 4 percentage points in the median, but by 19 to 28 in copper, TiN and AuAl₂, and in an earlier test by 38 in VN."}, "notes": ["The spectrum is that of independent particles, without local fields or spin–orbit coupling. The free electrons' damping isn't calculated, but taken as 0.1 eV. The transitions between bands are smeared by 0.1 eV, and their lifetimes, which would smooth peaks and dips, are left out.", "A reflectance is a flat surface's at normal incidence, and the colour is that of its mirror reflection in daylight. They and ε are means over polarisations. The film is free-standing and has that mean ε, and the sunlight is AM1.5G. The sphere is far smaller than the wavelength, and a value for a range is a mean over photon energy.", "The lowest plasmon is taken as the first energy at which ε₁ rises through zero with an ε₂ under 2, or under 5 if that zero is sharp. The strongest peak of energy loss can lie far higher. Over 8 eV ε₁ often grazes zero, so the plasmon can be many eV wide, and another zero could have counted. Its energy hasn't been tested against measurement."], "structure": {"cell": {"a": 4.453, "b": 10.328, "c": 12.844}, "sites": [["Sr", "2a", 0, 0, 0], ["Sr", "4i", 0, 0, 0.3085], ["Pd", "4h", 0, 0.2185, 0.5], ["Al", "2d", 0.5, 0, 0.5], ["Al", "8l", 0, 0.283, 0.1174], ["Al", "8l", 0, 0.3507, 0.3303]], "relaxed_in": "r²SCAN", "starting_structure": "a calculated one from the Alexandria database"}, "values": {"unscreened_plasma_energy_of_free_electrons_eV": 3.25, "least_unscreened_plasma_energy_over_polarisations_eV": 2.9, "polarisation_of_plasmon_and_onset": "along a", "lowest_plasmon_eV": 13.16, "interband_onset_eV": null, "reflectance_percent": {"450 nm": 55, "550 nm": 56, "633 nm": 58, "650 nm": 58}, "permittivity_at_633_nm": {"ε1": -2.9, "ε2": 20}, "interband_ε2": {"0.5 eV": 62, "0.75 eV": 50, "1 eV": 34, "1.25 eV": 32, "1.5 eV": 26, "2 eV": 20, "3 eV": 12, "5 eV": 5.4}, "plasmonic_quality_−ε1/ε2_at_633_nm": 0.14, "colour_CIELAB": {"L*": 80, "a*": 1, "b*": 1, "C*": 2}, "sunlight_absorbed_by_an_opaque_piece_percent": 40, "daylight_through_a_10_nm_film_percent": 23, "width_of_hyperbolic_range_eV": 0.0, "absorption_of_a_small_sphere_in_water_um2_per_um3": {"400 to 700 nm": 17, "700 to 1350 nm": 5.0}, "mean_interband_ε2_from_800_to_2500_nm": 39}, "ground_state": {"method": "r²SCAN", "program": "dft", "energy_above_hull_meV_per_atom": 67, "magnetic_order": "none"}, "notes_on_the_results": {"notes": ["The free electrons' plasma energy is 3.25 eV (3.8 along a, 3.0 along b and 2.9 along c). The plasmon is given for light polarised along a, where the crystal conducts best. That polarisation's ε₁ first rises through zero at 1.75 eV, but with an ε₂ of 20 that is too damped to count as a plasmon. The lowest zero that is sharp, or has little loss, is the plasmon at 13.16 eV.", "For light polarised along a, the ε₂ of the transitions between bands is already over 1 at 0.3 eV, the lowest energy that is looked at, so no onset is given. A clear window, in which it stays under 1 just above the plasmon, is looked for only where the plasmon lies under 5 eV.", "At 633 nm, by axis, ε is −1.2 + 22i along a, −9.5 + 15i along b and 2.0 + 23i along c. Depending on the polarisation, it reflects 56% along a, 64% along b and 55% along c, a contrast of 9 points.", "The absorption of a small sphere of it in water has no strong, clear peak between 0.5 and 5 eV, but rises to 100 μm² per μm³ by 5 eV. The sphere's plasmon needs ε₁ near −3.5 and a small ε₂.", "From 0.62 eV to 1.39 eV, ε₁ is negative for one polarisation and positive for another, and that is the widest of several such stretches. But to count as hyperbolic it has to be larger in size than ε₂ in both, and no such range is 0.05 eV wide. Within that stretch it comes nearest at 1.16 eV, where ε is −3.1 + 31i along a, −8.6 + 28i along b and 9.4 + 36i along c."]}, "run_times": {"this_property": ["r²SCAN single point with independent-particle optics (14 atoms, 288 k-points, 144-point k-mesh for the optics, 157 bands, k·p interpolation between the k-points): 39 s on 16 vCPUs (AMD EPYC)."]}}